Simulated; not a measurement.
{"formula": "LiSr2ReO6", "space_group": "I4/m", "property": "band gap under pressure", "method": {"name": "r²SCAN, from cells of slightly less and more volume with the shape and atoms relaxed, at 0 K", "program": "dft", "known_error": "In our tests of r²SCAN on nine mostly stiff crystals without moments, the gap's dE/d ln V was on average 1.0 eV from the measured one and its dE/dP 7 meV per GPa, though a soft crystal's error per GPa can be many times that."}, "notes": ["The slopes leave out spin–orbit coupling, which can change them.", "The remaining notes are on the crystal's structure and ground state.", "The gap in r²SCAN is typically 20 to 30% too narrow, by our tests."], "caution": "Some of these results are doubtful; see the notes after them.", "values": {"gap_slope_with_pressure_meV_per_GPa": -4.3, "gap_slope_with_log_volume_eV": 0.42, "least_direct_gap_slope_with_log_volume_eV": 0.24, "hydrostatic_bulk_modulus_GPa": 98.7}, "structure": {"cell": {"a": 5.527, "c": 7.969}, "sites": [["Li", "2a", 0, 0, 0], ["Sr", "4d", 0, 0.5, 0.25], ["Re", "2b", 0, 0, 0.5], ["O", "4e", 0, 0, 0.2643], ["O", "8h", 0.2245, 0.3033, 0]], "relaxed_in": "r²SCAN", "starting_structure": "a calculated one from the Materials Project"}, "ground_state": {"method": "r²SCAN", "program": "dft", "energy_above_hull_meV_per_atom": 0, "band_gap_eV": 2.34, "band_gap_with_spin_orbit_eV": 2.31, "magnetic_order": "none"}, "notes_on_the_results": {"notes": ["With 2% less and more volume (steps of 0.02 in ln V), and the shape and atoms relaxed, the pressure changes by +2.07 and −1.88 GPa, which is a bulk modulus of 98.7 GPa. Each 1% of volume changes a by 0.35% and c by 0.31%.", "The r²SCAN gap changes by −9 meV when squeezed and by +8 meV when stretched, so dE/d ln V is 0.42 eV and dE/dP is −4.3 meV per GPa.", "The least direct gap changes by −5 meV when squeezed and by +5 meV when stretched, so its dE/d ln V is 0.24 eV and its dE/dP is −2.4 meV per GPa.", "A slope of under 1 eV in the volume is within the method's error, so even its sign is unsure."]}, "run_times": {"this_property": ["r²SCAN relaxation in a fixed cell, 5 runs (10 atoms, 300 k-points): from 6 s (1 step) to 13 s (4 steps) on 16 vCPUs (AMD EPYC), summing to 44 s.", "r²SCAN single point with band energies, 3 runs (10 atoms, bands at 37 k-points): from 6 s to 7 s (both of those: 4×4×4 k-mesh) on 4 vCPUs (AMD EPYC), summing to 20 s.", "Together these used 13 vCPU-minutes."]}}